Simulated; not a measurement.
{"formula": "Dy3BeCrS7", "space_group": "P6_3", "property": "infrared spectrum", "method": {"name": "r²SCAN, from the harmonic vibrations at Γ and the Born charges, with those charges from Berry phases, and with the electronic permittivity in HSE06", "program": "our DFT code", "known_error": "In our tests of r²SCAN on 200 measured infrared and Raman lines of 41 crystals, half of the frequencies were within 1.6% and nine in ten within 7%, soft ones worst, but no intensity was compared with a measurement; none of those tests used our PAW files with 4f in the core or was on a magnet."}, "notes": ["In our tests HSE06's electronic permittivity was 5% below the measured one in MnO, and 7 to 25% below PBEsol+U's in four oxides.", "By symmetry, the optical modes are 12E2, seen in Raman spectra alone; 11A + 11E1, seen in both Raman and infrared spectra; and 12B, seen in neither.", "Only a few kinds of bond are examined in naming a mode's motion, so it may also stretch others.", "The lines are at their harmonic, transverse frequencies. Stability away from Γ wasn't calculated. Intensities are areas, averaged over directions and for a mole of the formula as it's written. A relative one has the largest as 100, and is null where symmetry forbids the line. Brackets give the direction of the field that is absorbed. Only the main shares of the kinetic energy are given.", "The remaining notes are on the crystal's structure and ground state.", "Dy is calculated as trivalent, with its 4f electrons held in the core, so their moment and levels are left out. Its PAW file is pslibrary's, regenerated with an added f projector that was set by agreement with VASP.", "r²SCAN can choose the wrong magnetic order, or give one to a crystal that really has none."], "caution": "Some of these results are doubtful; see the notes after them.", "values": {"infrared_active_lines": 22, "strongest_line_cm-1": 167, "its_intensity_km_per_mol": 894, "total_intensity_km_per_mol": 5634, "highest_polar_longitudinal_frequency_cm-1": 555, "lines": [{"frequency_cm-1": 55, "symmetry": "A (∥ c)", "relative_intensity": 0, "raman_active": true, "kinetic_energy": "Dy 89%"}, {"frequency_cm-1": 65, "symmetry": "B", "relative_intensity": null, "raman_active": false, "kinetic_energy": "Dy 94%"}, {"frequency_cm-1": 73, "symmetry": "E2", "relative_intensity": null, "raman_active": true, "kinetic_energy": "Dy 90%"}, {"frequency_cm-1": 80, "symmetry": "E1 (⊥ c)", "relative_intensity": 0, "raman_active": true, "kinetic_energy": "Dy 93%"}, {"frequency_cm-1": 82, "symmetry": "E2", "relative_intensity": null, "raman_active": true, "kinetic_energy": "Dy 92%"}, {"frequency_cm-1": 90, "symmetry": "B", "relative_intensity": null, "raman_active": false, "kinetic_energy": "Dy 85%"}, {"frequency_cm-1": 91, "symmetry": "E1 (⊥ c)", "relative_intensity": 8, "raman_active": true, "kinetic_energy": "Dy 83%"}, {"frequency_cm-1": 97, "symmetry": "A (∥ c)", "relative_intensity": 7, "raman_active": true, "kinetic_energy": "S 48%, Cr 32%, Dy 19%"}, {"frequency_cm-1": 107, "symmetry": "E2", "relative_intensity": null, "raman_active": true, "kinetic_energy": "Dy 90%"}, {"frequency_cm-1": 132, "symmetry": "B", "relative_intensity": null, "raman_active": false, "kinetic_energy": "Dy 93%"}, {"frequency_cm-1": 134, "symmetry": "E1 (⊥ c)", "relative_intensity": 41, "raman_active": true, "kinetic_energy": "S 39%, Dy 32%, Cr 29%"}, {"frequency_cm-1": 154, "symmetry": "A (∥ c)", "relative_intensity": 1, "raman_active": true, "kinetic_energy": "Dy 68%, S 25%"}, {"frequency_cm-1": 167, "symmetry": "E1 (⊥ c)", "relative_intensity": 100, "raman_active": true, "kinetic_energy": "S 73%, Dy 16%", "motion": "shifts BeS₄ groups"}, {"frequency_cm-1": 168, "symmetry": "A (∥ c)", "relative_intensity": 10, "raman_active": true, "kinetic_energy": "S 69%, Dy 30%"}, {"frequency_cm-1": 178, "symmetry": "E2", "relative_intensity": null, "raman_active": true, "kinetic_energy": "S 81%"}, {"frequency_cm-1": 184, "symmetry": "B", "relative_intensity": null, "raman_active": false, "kinetic_energy": "S 94%"}, {"frequency_cm-1": 189, "symmetry": "E2", "relative_intensity": null, "raman_active": true, "kinetic_energy": "Cr 52%, S 48%"}, {"frequency_cm-1": 197, "symmetry": "A (∥ c)", "relative_intensity": 37, "raman_active": true, "kinetic_energy": "S 80%, Dy 16%"}, {"frequency_cm-1": 207, "symmetry": "B", "relative_intensity": null, "raman_active": false, "kinetic_energy": "Cr 52%, S 46%"}, {"frequency_cm-1": 219, "symmetry": "E2", "relative_intensity": null, "raman_active": true, "kinetic_energy": "S 88%", "motion": "turns BeS₄ groups"}, {"frequency_cm-1": 221, "symmetry": "B", "relative_intensity": null, "raman_active": false, "kinetic_energy": "S 94%"}, {"frequency_cm-1": 226, "symmetry": "A (∥ c)", "relative_intensity": 19, "raman_active": true, "kinetic_energy": "S 87%", "motion": "turns BeS₄ groups"}, {"frequency_cm-1": 226, "symmetry": "E1 (⊥ c)", "relative_intensity": 11, "raman_active": true, "kinetic_energy": "S 96%"}, {"frequency_cm-1": 234, "symmetry": "E2", "relative_intensity": null, "raman_active": true, "kinetic_energy": "S 91%"}, {"frequency_cm-1": 240, "symmetry": "E1 (⊥ c)", "relative_intensity": 13, "raman_active": true, "kinetic_energy": "S 96%"}, {"frequency_cm-1": 245, "symmetry": "B", "relative_intensity": null, "raman_active": false, "kinetic_energy": "S 79%", "motion": "shifts BeS₄ groups"}, {"frequency_cm-1": 254, "symmetry": "E1 (⊥ c)", "relative_intensity": 3, "raman_active": true, "kinetic_energy": "S 99%"}, {"frequency_cm-1": 254, "symmetry": "E2", "relative_intensity": null, "raman_active": true, "kinetic_energy": "S 93%"}, {"frequency_cm-1": 267, "symmetry": "E1 (⊥ c)", "relative_intensity": 37, "raman_active": true, "kinetic_energy": "S 92%", "motion": "bends BeS₄ groups"}, {"frequency_cm-1": 272, "symmetry": "A (∥ c)", "relative_intensity": 81, "raman_active": true, "kinetic_energy": "Cr 51%, S 49%", "motion": "stretches Cr–S"}, {"frequency_cm-1": 275, "symmetry": "E2", "relative_intensity": null, "raman_active": true, "kinetic_energy": "S 71%, Cr 27%", "motion": "stretches Cr–S"}, {"frequency_cm-1": 287, "symmetry": "E2", "relative_intensity": null, "raman_active": true, "kinetic_energy": "S 91%", "motion": "stretches Cr–S"}, {"frequency_cm-1": 296, "symmetry": "E2", "relative_intensity": null, "raman_active": true, "kinetic_energy": "S 95%"}, {"frequency_cm-1": 301, "symmetry": "E1 (⊥ c)", "relative_intensity": 61, "raman_active": true, "kinetic_energy": "S 84%"}, {"frequency_cm-1": 303, "symmetry": "B", "relative_intensity": null, "raman_active": false, "kinetic_energy": "S 99%"}, {"frequency_cm-1": 317, "symmetry": "A (∥ c)", "relative_intensity": 4, "raman_active": true, "kinetic_energy": "S 95%", "motion": "bends BeS₄ groups"}, {"frequency_cm-1": 324, "symmetry": "B", "relative_intensity": null, "raman_active": false, "kinetic_energy": "S 70%, Cr 30%", "motion": "stretches Cr–S"}, {"frequency_cm-1": 331, "symmetry": "A (∥ c)", "relative_intensity": 6, "raman_active": true, "kinetic_energy": "S 98%", "motion": "stretches Cr–S"}, {"frequency_cm-1": 334, "symmetry": "B", "relative_intensity": null, "raman_active": false, "kinetic_energy": "S 97%", "motion": "bends BeS₄ groups"}, {"frequency_cm-1": 337, "symmetry": "A (∥ c)", "relative_intensity": 12, "raman_active": true, "kinetic_energy": "S 98%", "motion": "stretches Be–S symmetrically"}, {"frequency_cm-1": 348, "symmetry": "B", "relative_intensity": null, "raman_active": false, "kinetic_energy": "S 85%", "motion": "stretches Be–S symmetrically"}, {"frequency_cm-1": 352, "symmetry": "E1 (⊥ c)", "relative_intensity": 6, "raman_active": true, "kinetic_energy": "S 61%, Cr 37%", "motion": "stretches Cr–S"}, {"frequency_cm-1": 505, "symmetry": "E1 (⊥ c)", "relative_intensity": 100, "raman_active": true, "kinetic_energy": "Be 86%", "motion": "stretches Be–S antisymmetrically"}, {"frequency_cm-1": 522, "symmetry": "E2", "relative_intensity": null, "raman_active": true, "kinetic_energy": "Be 83%, S 16%", "motion": "stretches Be–S antisymmetrically"}, {"frequency_cm-1": 531, "symmetry": "A (∥ c)", "relative_intensity": 75, "raman_active": true, "kinetic_energy": "Be 89%", "motion": "stretches Be–S antisymmetrically"}, {"frequency_cm-1": 542, "symmetry": "B", "relative_intensity": null, "raman_active": false, "kinetic_energy": "Be 89%", "motion": "stretches Be–S antisymmetrically"}]}, "structure": {"cell": {"a": 9.552, "c": 6.016}, "sites": [["Dy", "6c", 0.1552, 0.3949, 0], ["Be", "2b", "1/3", "2/3", 0.4127], ["Cr", "2a", 0, 0, 0.3301], ["S", "2b", "1/3", "2/3", 0.7629], ["S", "6c", 0.096, 0.2275, 0.5863], ["S", "6c", 0.1005, 0.5785, 0.2788]], "relaxed_in": "r²SCAN", "starting_structure": "a calculated one from the Materials Project"}, "ground_state": {"method": "r²SCAN", "program": "our DFT code", "energy_above_hull_meV_per_atom": 43, "magnetic_order_without_4f_moments": "antiferromagnetic"}, "notes_on_the_results": {"notes": ["The second strongest line, at 505 cm⁻¹, is 100% as strong as the strongest, so a small error could make them change places.", "The Born charges, as means over directions and each element's atoms, are 4.02 for Dy, 1.68 for Be, 2.17 for Cr and −2.27 for S. A line's dipole needn't follow from the mean Born charges, since their principal values run from 3.26 to 5.02 for Dy, from 1.37 to 3.76 for Cr and from −3.03 to −1.68 for S.", "The remaining notes are on the crystal's structure and ground state.", "Without a U, the gap in r²SCAN of a compound with moments on an open d shell can be several times too narrow."]}, "run_times": {"this_property": ["Our DFT code, r²SCAN finite-difference Γ-point phonons with their ground state (24 atoms, 80 k-points, spin-polarised): 41 min on 16 vCPUs (AMD EPYC).", "Our DFT code, r²SCAN single point with Berry-phase polarisation, 25 runs (24 atoms, 96 k-points, spin-polarised): 25 to 85 s each on 16 vCPUs (AMD EPYC), summing to 26 min.", "Our DFT code, HSE06 single point (24 atoms, 36 k-points, spin-polarised): 12 min on 16 vCPUs (AMD EPYC).", "Our DFT code, HSE06 DFPT permittivity and Born charges with their ground state (24 atoms, 36 k-points, spin-polarised): 5.4 h on 32 vCPUs (AMD EPYC).", "Together these used 192 vCPU-hours."]}}